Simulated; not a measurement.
{"formula": "UCuSb2", "space_group": "P2_1/m", "property": "magnetic ground state among collinear orders", "method": {"name": "r²SCAN", "program": "dft", "known_error": "On compounds of Ce, Yb and the actinides in our tests, it told rightly whether a magnet has a net moment or is an antiferromagnet in 29 of 41, and gave moments to 30 of 43 that have no magnetic order."}, "notes": ["The moments are spins alone, and a site's is that within a sphere whose radius is about 0.4 of its atom's shortest bond.", "A label such as Sb2 counts that element's sites, in the structure's order.", "The values with spin–orbit coupling rest on a further run, with no atom moved and the spins started along c. All the others leave it out.", "The polarisation is averaged over about 0.1 eV.", "A partly filled 5f shell has several states in r²SCAN, and a calculation can end in one that is up to 0.1 eV per atom above the lowest, with another gap and another ranking of the magnetic orders. In our tests, r²SCAN's volumes for metals with moments on uranium ran from 4% too small to 7% too large. An order of the 5f electrons can distort a crystal far more here than it really does: in our tests it strained a cubic one by 3.5%.", "The moments on uranium are the spins alone, without the orbital moment, which opposes the spin and is usually as large or larger. The real moments on uranium, and their order, may be quite different, and in many such metals they vanish.", "DFT can miss strong correlation in the 5f bands of uranium, so the real states at the Fermi level may be quite different.", "r²SCAN can give a metal moments that are too large, or that the real one lacks, and can choose the wrong order."], "caution": "Some of these results are doubtful; see the notes after them.", "structure": {"cell": {"a": 4.372, "b": 4.303, "c": 9.94, "beta": 91.12}, "sites": [["U", "2e", 0.2384, 0.25, 0.2512], ["Cu", "2e", 0.7795, 0.25, 0.9988], ["Sb", "2e", 0.2685, 0.25, 0.8448], ["Sb", "2e", 0.7478, 0.25, 0.4991]], "relaxed_in": "r²SCAN", "starting_structure": "a calculated one from the Materials Project"}, "values": {"magnetic_order": "ferromagnetic", "kind_of_order_is_decided_in_this_method": false, "net_moment_μB_per_formula_unit": 2.65, "magnetisation_T": 0.33, "site_moments_μB": {"U": 2.56, "Sb2": -0.06, "Sb1": -0.06}, "spin_polarisation_at_fermi_level_percent": 69, "with_spin_orbit": {"sizes_of_spin_moments_μB": {"U": 2.4}, "net_spin_moment_μB_per_formula_unit": 2.52}, "without_it_on_the_same_k_points": {"sizes_of_spin_moments_μB": {"U": 2.56}, "net_spin_moment_μB_per_formula_unit": 2.66}, "list_of_orders_from_another_structure_or_filling": [{"order": "spins opposed in half of the U–U pairs at 4.32 Å, half at 5.78 Å and half at 5.83 Å", "energy_meV_per_magnetic_atom": -142}, {"order": "spins opposed in all of the U–U pairs at 4.32 Å, half at 5.78 Å and half at 5.83 Å", "energy_meV_per_magnetic_atom": -133}, {"order": "spins opposed in none of the U–U pairs at 4.32 Å, all at 5.78 Å and none at 5.83 Å", "energy_meV_per_magnetic_atom": -4.4}, {"order": "spins opposed in none of the U–U pairs at 4.32 Å, all at 5.78 Å and all at 5.83 Å", "energy_meV_per_magnetic_atom": -0.5}, {"order": "parallel spins", "energy_meV_per_magnetic_atom": 0}]}, "measured": ["The measured magnetic order is ferromagnetic, for the crystal whose published structure has space group P4/nmm (quoted by Torikachvili et al., arXiv:1105.4277, 2011).", "A real order can be non-collinear, or repeat over a longer distance than any of the few arrangements that are calculated."], "ground_state": {"method": "r²SCAN", "program": "dft", "energy_above_hull_meV_per_atom": 3}, "notes_on_the_results": {"notes": ["By their coarse meshes of k-points, the list's energies can be several meV off.", "The crystal's relaxation began in space group P4/nmm with 8 atoms in the primitive cell, and didn't keep that symmetry.", "The magnetic order is undecided, since an order that lay near or below parallel spins in rougher runs has no final run on this structure. The values are for the lowest that has one.", "This is the lowest state found from seven collinear starts. The list's distances and energies, per U, are from rougher runs with fewer k-points, on the structure to which parallel spins first relaxed. With the two compared states relaxed and with the full k-points, the best other state lies 10.6 meV per U higher. The list leaves out further states, from +7.5 up.", "Parallel spins gain 192 meV per U by a distortion that changes the crystal's symmetry, to which an opposed order led. Much of that gain may come from another filling of the f orbitals, and not from the atoms' moves.", "Another order, which lay 4.4 meV per U below parallel spins in the rougher runs, has no final run on this state's structure. So their lead may be smaller.", "The list is from before parallel spins gained 192 meV per U, so its differences hold much of that gain, and aren't couplings of the spins."]}}